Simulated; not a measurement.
{"formula": "Ba2NpNbO6", "space_group": "C2/m", "property": "electric field gradients and quadrupole couplings", "method": {"name": "r²SCAN+U (U = 1 eV on Np)", "program": "dft", "known_error": "In our tests on 74 crystals, none a known magnet or with a U, 83 quadrupole couplings lay typically 10% from the measured ones, but small ones can be far off, and in four salts with nearly degenerate d orbitals Fe's Mössbauer splittings were mostly 1.6 to 3 times too large."}, "notes": ["The gradients are for atoms at rest. Vzz is the tensor's principal value of largest size. A coupling is the size of eQVzz/h, for the isotope's tabulated quadrupole moment Q (Stone, IAEA, INDC(NDS)-0833, 2021). A site's number counts its element's sites in the structure's order.", "Spin–orbit coupling is left out, which can move the gradients at and beside Np. In our tests it moved some heavy elements' by next to nothing, and Bi's in Bi₂Se₃ by over half.", "The gradients are those of the magnetic state, whose order, uneven filling of the orbitals or slight distortion can give a site a gradient or an asymmetry that the structure's symmetry forbids. Where it makes a site's atoms differ, the largest is given. An NQR line leaves out the hyperfine field of that order, which would split it.", "The remaining notes are on the crystal's structure and ground state.", "The ground state's moments on neptunium are the spins alone, without the orbital moments that spin–orbit coupling brings. The real moments on neptunium, and their order, may be quite different, or they may vanish.", "With spin–orbit coupling a gap in r²SCAN+U is usually too narrow, so it needn't be nearer the real one than the gap without.", "r²SCAN+U can choose the wrong magnetic order, or give one to a crystal that really has none."], "caution": "Some of these results are doubtful; see the notes after them.", "structure": {"cell": {"a": 10.468, "b": 6.036, "c": 6.12, "beta": 124.91}, "sites": [["Ba", "4i", 0.2469, 0, 0.7389], ["Np", "2a", 0, 0, 0], ["Nb", "2d", 0, 0.5, 0.5], ["O", "4i", 0.2702, 0, 0.2083], ["O", "8j", 0.0356, 0.2656, 0.3075]], "relaxed_in": "r²SCAN+U (U = 1 eV on Np)", "starting_structure": "a calculated one, made by putting other elements into a structure from the Materials Project or the Crystallography Open Database and relaxing it with the learned potential PET-OMat"}, "values": {"sites": {"Ba": {"Vzz_1e21_V_per_m2": -4.74, "asymmetry": 0.89, "isotope": "137Ba", "quadrupole_coupling_size_MHz": 27.1, "highest_NQR_line_MHz": 15.2}, "Np": {"Vzz_1e21_V_per_m2": null}, "Nb": {"Vzz_1e21_V_per_m2": 0.99, "asymmetry": 0.93, "Vzz_axis": "at 62° to its shortest bond (to O)", "isotope": "93Nb", "quadrupole_coupling_size_MHz": 7.63, "highest_NQR_line_MHz": 1.18}, "O1": {"Vzz_1e21_V_per_m2": 0.85, "asymmetry": 0.65, "isotope": "17O", "quadrupole_coupling_size_MHz": 0.528, "highest_NQR_line_MHz": 0.148}, "O2": {"Vzz_1e21_V_per_m2": -0.9, "asymmetry": 0.19, "isotope": "17O", "quadrupole_coupling_size_MHz": 0.558, "highest_NQR_line_MHz": 0.166}}}, "ground_state": {"method": "r²SCAN+U", "program": "dft", "energy_above_hull_meV_per_atom": 25, "magnetic_order": "antiferromagnetic"}, "notes_on_the_results": {"notes": ["In 10²¹ V/m², Vzz comes out as −24.5 (asymmetry 0.26) at Np. That isn't given as a value, since the f shell may be partly filled, and this calculation can't be relied on for which of its orbitals are filled.", "By Löwdin's projections, Nb's d orbitals hold 3.08 electrons, and dxy + dx²−y² − (dxz + dyz)/2 − dz² is +0.02, with z along the axis of Vzz. These counts move charge from anions to cations, so they compare only between sites with like neighbours, and to about 0.03 electron. A positive imbalance makes Vzz more positive, but uneven p orbitals, which aren't counted, often outweigh it.", "Where the asymmetry is near 1, Vzz's sign and axis say little.", "The remaining notes are on the crystal's structure and ground state.", "The electrons with a U may settle in several states, and this is the lowest that a search found in this cell."]}, "run_times": {"this_property": ["r²SCAN+U single point with electric field gradients (20 atoms, 108 k-points, spin-polarised): 46 s on 16 vCPUs (Intel Xeon).", "r²SCAN+U single point (20 atoms, 108 k-points, spin-polarised): 39 s on 16 vCPUs (Intel Xeon).", "Together these used 23 vCPU-minutes."]}}